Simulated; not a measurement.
{"formula": "C14H18Br2N2", "space_group": "P1", "property": "relaxed structure and formation energy", "method": {"name": "r²SCAN+rVV10", "program": "dft", "known_error": "On molecular and organic crystals with hydrogen in our tests, none with a Hubbard U, it put 14 formation energies 0.1 eV per atom below their measured enthalpies, and made volumes 5% too small, on average. Its competing phases and elements may have used any of our builds. Put on one zero, their energies agreed within 0.13 meV per atom in nine of ten, but about one magnetic run in fifty ended in another state."}, "notes": ["The hull is built from a list of measured and predicted phases of these elements, in the same method. Most of those were relaxed by a learned potential and then loosely by DFT, which in a few left the potential's cell as it was.", "The formation energy leaves out zero-point energy, which matters with so much hydrogen, and in our tests those of compounds rich in N–H bonds lay 0.06 to 0.19 eV per atom below their measured enthalpies.", "The cohesive energy is relative to free atoms, and not to free molecules.", "An organic compound can lie far above the hull and still keep, since its bonds change only over high barriers.", "The groups are judged by their atoms' distances, and leave out bonds to metals.", "A label such as C1 counts that element's sites, in the structure's order.", "The formation energy is relative to graphite, H₂ molecules, N₂ molecules and solid Br₂.", "Our list of phases has no other structure of this formula, so none was compared.", "In a crystal of molecules, the gap in r²SCAN+rVV10 was typically 35 to 45% narrower than by G₀W₀ in our tests."], "values": {"formation_energy_eV_per_atom": -0.135, "energy_above_hull_meV_per_atom": 154, "cohesive_energy_eV_per_atom": 4.65, "band_gap_eV": 2.49, "gap_is_direct": false, "least_direct_gap_eV": 2.53, "density_g_per_cm3": 1.71, "volume_Å3_per_atom": 10.08, "magnetic_order": "none", "covalent_groups_of_non_metals_per_formula_unit": {"C14H18N2": 1}, "dimensions_of_bonding": 0, "is_polar": true, "nearest_neighbours_Å": {"H–N": 1.05, "C–H": 1.08, "C–N": 1.33, "C–C": 1.36, "H–Br": 2.14}, "neighbours": {"C1, C7, C9, C10 and C14": "1 H at 1.08 to 1.09 Å and 2 C at 1.36 to 1.41 Å (C–C–C 119 to 121°)", "C2 and C3": "2 H at 1.09 Å (108 to 109° apart) and 2 C at 1.52 to 1.54 Å (C–C–C 105 to 106°)", "C4 and C5": "3 C at 1.40 to 1.42 Å", "C6 and C8": "1 H at 1.08 to 1.09 Å, 1 N at 1.33 to 1.37 Å and 1 C at 1.36 to 1.40 Å (N–C–C 120 to 121°)", "C11 and C12": "2 H at 1.09 Å (109 to 110° apart), 1 N at 1.47 to 1.49 Å and 1 C at 1.52 Å (N–C–C 103 to 111°)", "C13": "1 H at 1.09 Å, 1 N at 1.50 Å and 2 C at 1.52 and 1.54 Å", "H1, H2, H3, H4, H5, H6, H7, H10, H11, H12, H13, H14, H15, H16, H17 and H18": "1 C at 1.08 to 1.09 Å", "H8 and H9": "1 N at 1.05 Å, facing 1 Br at 2.14 Å (N–H···Br 168 to 174°)", "N1": "3 C (1 at 1.33, 1 at 1.37 and 1 at 1.47 Å)", "N2": "2 H at 1.05 Å (108° apart) and 2 C at 1.49 and 1.50 Å (C–N–C 106°)", "Br1 and Br2": "1 H at 2.14 Å"}, "lowest_mixture_of_other_formulas": [{"formula": "CH4", "space_group": "I-43m", "share_of_atoms": 0.347, "formation_energy_eV_per_atom": -0.258, "structure_is_from": "the Materials Project"}, {"formula": "NH4Br", "space_group": "P-43m", "share_of_atoms": 0.333, "formation_energy_eV_per_atom": -0.6, "structure_is_from": "the Materials Project"}, {"formula": "C", "share_of_atoms": 0.319}], "energy_above_that_mixture_meV_per_atom": 154}, "measured": ["Measured at 298 K: a = 6.133 Å, b = 7.317 Å, c = 9.878 Å, α = 93.82°, β = 104.33° and γ = 114.41° (Acta Crystallographica E, 2007; COD 2213956). The relaxed volume is 5.5% smaller. In the measured cell, the relaxed fractional coordinates put every atom but H within 0.11 Å of its measured place, and every H within 0.26 Å. A measured place of H is often rough, above all where it was found with X-rays, which hardly see H and put it too near the atom that it is bonded to.", "Measured: volume 10.66 Å³/atom (298 K, diffraction)."], "structure": {"cell": {"a": 6, "b": 7.184, "c": 9.678, "alpha": 94.96, "beta": 103.68, "gamma": 113.85}, "sites": [["C", "1a", 0, 0, 0], ["C", "1a", 0.0214, 0.5025, 0.8446], ["C", "1a", 0.1205, 0.4394, 0.7238], ["C", "1a", 0.174, 0.9437, 0.238], ["C", "1a", 0.2142, 0.0382, 0.117], ["C", "1a", 0.3851, 0.9876, 0.357], ["C", "1a", 0.4681, 0.1685, 0.1224], ["C", "1a", 0.6651, 0.2063, 0.242], ["C", "1a", 0.7205, 0.7782, 0.1236], ["C", "1a", 0.7587, 0.8744, 0.0045], ["C", "1a", 0.7958, 0.5381, 0.765], ["C", "1a", 0.8341, 0.1697, 0.4899], ["C", "1a", 0.9058, 0.3801, 0.5808], ["C", "1a", 0.925, 0.8117, 0.2392], ["H", "1a", 0.0287, 0.0687, 0.9065], ["H", "1a", 0.1669, 0.3094, 0.7416], ["H", "1a", 0.1657, 0.6431, 0.9223], ["H", "1a", 0.2892, 0.5693, 0.7159], ["H", "1a", 0.3651, 0.9232, 0.453], ["H", "1a", 0.5064, 0.2377, 0.0304], ["H", "1a", 0.5295, 0.6795, 0.1264], ["H", "1a", 0.5686, 0.24, 0.6446], ["H", "1a", 0.571, 0.4256, 0.5454], ["H", "1a", 0.5958, 0.8516, 0.9149], ["H", "1a", 0.6495, 0.508, 0.8197], ["H", "1a", 0.7784, 0.0453, 0.5502], ["H", "1a", 0.8642, 0.3055, 0.2544], ["H", "1a", 0.8562, 0.6926, 0.7397], ["H", "1a", 0.8968, 0.7409, 0.3321], ["H", "1a", 0.9597, 0.5002, 0.5168], ["H", "1a", 0.9579, 0.3778, 0.904], ["H", "1a", 0.9985, 0.1772, 0.4567], ["N", "1a", 0.6192, 0.116, 0.358], ["N", "1a", 0.6849, 0.3843, 0.6253], ["Br", "1a", 0.3181, 0.9849, 0.7158], ["Br", "1a", 0.374, 0.5308, 0.3794]], "relaxed_in": "r²SCAN+rVV10", "before_relaxation": {"source": "a measured one from the Crystallography Open Database", "space_group": "P1", "cell": {"a": 6.133, "b": 7.317, "c": 9.878, "alpha": 93.82, "beta": 104.33, "gamma": 114.41}, "sites": [["C", "1a", 0, 0, 0], ["C", "1a", 0.0054, 0.5006, 0.8289], ["C", "1a", 0.0963, 0.4348, 0.7138], ["C", "1a", 0.1678, 0.9474, 0.2355], ["C", "1a", 0.2089, 0.0378, 0.1168], ["C", "1a", 0.3706, 0.9905, 0.3541], ["C", "1a", 0.4612, 0.1663, 0.1245], ["C", "1a", 0.652, 0.2036, 0.2429], ["C", "1a", 0.7203, 0.787, 0.121], ["C", "1a", 0.7629, 0.8783, 0.0035], ["C", "1a", 0.7937, 0.5414, 0.7519], ["C", "1a", 0.813, 0.1699, 0.4896], ["C", "1a", 0.8908, 0.3804, 0.5733], ["C", "1a", 0.9201, 0.82, 0.2363], ["H", "1a", 0.0233, 0.0578, 0.9206], ["H", "1a", 0.1262, 0.3173, 0.7322], ["H", "1a", 0.1387, 0.6229, 0.894], ["H", "1a", 0.2517, 0.5451, 0.7109], ["H", "1a", 0.3446, 0.9307, 0.4325], ["H", "1a", 0.4956, 0.2256, 0.0472], ["H", "1a", 0.5572, 0.7044, 0.1208], ["H", "1a", 0.5746, 0.2677, 0.6289], ["H", "1a", 0.5882, 0.4316, 0.5494], ["H", "1a", 0.6262, 0.8553, 0.926], ["H", "1a", 0.6749, 0.5201, 0.8053], ["H", "1a", 0.762, 0.0686, 0.5485], ["H", "1a", 0.8169, 0.2881, 0.2471], ["H", "1a", 0.8545, 0.6802, 0.7346], ["H", "1a", 0.8934, 0.7592, 0.3142], ["H", "1a", 0.9482, 0.4836, 0.5153], ["H", "1a", 0.9486, 0.3931, 0.8825], ["H", "1a", 0.9556, 0.1673, 0.4652], ["N", "1a", 0.6008, 0.1161, 0.3562], ["N", "1a", 0.6776, 0.3909, 0.6165], ["Br", "1a", 0.3199, 0.9996, 0.7124], ["Br", "1a", 0.3593, 0.5282, 0.372]]}}, "notes_on_the_results": {"notes": ["DFT reaches this structure both by itself and after a learned potential has taken the relaxation's first steps. No distortion of lower symmetry was looked for, except any that an order of spins or orbitals brings, so the crystal may be unstable against one.", "Its volume ends 5% smaller than in the measured structure from which it began. The calculation leaves out thermal and zero-point expansion.", "The strongest bonds, judged by their lengths, form separate C₁₄H₁₈N₂ groups and single Br atoms, and the shortest contact between those is H–Br at 2.14 Å. Between atoms other than H it is N–Br at 3.17 Å.", "No moments survive from a start with parallel spins.", "The band gap is indirect, from a point near k = (0.18, −0.18, 0.05) to the zone-boundary point k = (0.5, −0.5, 0). The least direct gap lies at the zone-boundary point k = (0.5, −0.5, 0). Here k is in the reciprocal axes of the conventional cell."]}, "run_times": {"relaxation_and_ground_state": ["The learned potential PET-MAD, first guess at the structure, which DFT may not use (36 atoms): 33 s on 4 vCPUs (AMD EPYC).", "r²SCAN+rVV10 single point, 2 runs (36 atoms, spin-polarised): 16 s (24 k-points) and 16 s (32 k-points) on 16 vCPUs (AMD EPYC).", "r²SCAN+rVV10 relaxation, 5 runs (36 atoms): from 11 s (30 k-points, 2 steps) to 23 s (120 k-points, 2 steps) on 16 vCPUs (AMD EPYC), summing to 95 s.", "r²SCAN+rVV10 single point with band energies, 2 runs (36 atoms, 30 k-points): 13 s (bands at 31 k-points) and 19 s (bands at 78 k-points) on 16 vCPUs (AMD EPYC).", "Together these used 45 vCPU-minutes."]}}